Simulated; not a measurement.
{"formula": "Ca2Mn2O5", "space_group": "Cm", "property": "magnetic ground state among collinear orders", "method": {"name": "r²SCAN+U (U = 1.7 eV on Mn)", "program": "dft", "known_error": "On oxides and halides with a U in our tests, it told rightly whether a magnet has a net moment or is an antiferromagnet in 158 of 184, missed measured ordered moments by 0.3 μB on average, and gave an order to 10 of 11 that really have none. Its competing phases and elements may have used any of our builds. Put on one zero, their energies agreed within 0.13 meV per atom in nine of ten, but about one magnetic run in fifty ended in another state."}, "notes": ["The moments are spins alone, and a site's is that within a sphere whose radius is about 0.4 of its atom's shortest bond.", "A label such as Mn1 counts that element's sites, in the structure's order.", "The polarisation is averaged over about 0.1 eV."], "caution": "Some of these results are doubtful; see the notes after them.", "structure": {"cell": {"a": 7.668, "b": 14.959, "c": 5.374, "beta": 134.14}, "sites": [["Ca", "4b", 0, 0.1417, 0], ["Ca", "4b", 0.0439, 0.356, 0.0311], ["Mn", "2a", 0.0895, 0, 0.6182], ["Mn", "2a", 0.4644, 0, 0.5086], ["Mn", "4b", 0.0173, 0.2489, 0.5042], ["O", "2a", 0.1399, 0, 0.0474], ["O", "2a", 0.4433, 0, 0.85], ["O", "4b", 0.0705, 0.3825, 0.5655], ["O", "4b", 0.2654, 0.2337, 0.004], ["O", "4b", 0.2703, 0.2422, 0.5095], ["O", "4b", 0.4634, 0.379, 0.42]], "relaxed_in": "r²SCAN+U (U = 1.7 eV on Mn)", "starting_structure": "a calculated one from the Materials Project"}, "values": {"magnetic_order": "ferromagnetic", "kind_of_order_is_decided_in_this_method": false, "net_moment_μB_per_formula_unit": 8.0, "magnetisation_T": 0.84, "site_moments_μB": {"Mn1": 3.87, "Mn2": 3.29, "Mn3": 3.14, "O1": 0.07, "O2": 0.06}, "spin_polarisation_at_fermi_level_percent": 100, "whole_band_gap_of_the_insulating_spin_eV": 3.41, "list_of_orders": [{"order": "parallel spins", "energy_meV_per_magnetic_atom": 0}, {"order": "spins opposed in all of the Mn1–Mn2 pairs at 3.31 Å, all at 3.46 Å, none of the Mn1–Mn3 pairs at 3.75 Å, all of the Mn2–Mn3 pairs at 3.78 Å and none of the Mn3–Mn3 pairs at 3.83 Å", "energy_meV_per_magnetic_atom": 17.9}, {"order": "spins opposed in all of the Mn1–Mn2 pairs at 3.31 Å, all at 3.46 Å, all of the Mn1–Mn3 pairs at 3.75 Å, none of the Mn2–Mn3 pairs at 3.78 Å and none of the Mn3–Mn3 pairs at 3.83 Å", "energy_meV_per_magnetic_atom": 18.6}, {"order": "spins opposed in all of the Mn1–Mn2 pairs at 3.31 Å, all at 3.46 Å, all of the Mn1–Mn3 pairs at 3.75 Å, all of the Mn2–Mn3 pairs at 3.78 Å and all of the Mn3–Mn3 pairs at 3.83 Å", "energy_meV_per_magnetic_atom": 193}]}, "ground_state": {"method": "r²SCAN+U", "program": "dft", "energy_above_hull_meV_per_atom": 70}, "notes_on_the_results": {"notes": ["By their coarse meshes of k-points, the list's energies can be several meV off.", "Another structure of this formula, one from the Materials Project in space group Pbam, lies 37 meV per atom below the crystal.", "The pairs that O bridges at over 140° are Mn–O–Mn at 3.75 to 3.86 Å (146 to 173°).", "This is the lowest state found from 18 collinear starts. The list's distances and energies, per Mn, are from rougher runs with fewer k-points, on the structure relaxed from parallel spins. With the two compared states relaxed and with the full k-points, the best other state (spins opposed in all of the Mn1–Mn2 pairs at 3.31 Å, all at 3.46 Å, all of Mn1–Mn3 at 3.75 Å, none of Mn2–Mn3 at 3.78 Å and none of Mn3–Mn3 at 3.83 Å) lies 9.4 meV per Mn higher. The list leaves out further states, from +19.7 up.", "The electrons with a U may settle in several states, and this is the lowest that a search found in this cell.", "It is a half-metal, with its gap in the minority spin.", "The crystal comes out as a metal with its U, which suits insulators: a U favours moments, and an order of charges or orbitals that would open a gap can be missed."]}}